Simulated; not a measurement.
{"formula": "NaBr", "space_group": "Fm-3m", "property": "relaxed structure and ground state", "method": {"name": "B3LYP", "program": "dft", "in_general": "The crystal is relaxed with density functional theory in a plane-wave PAW code, using B3LYP, a hybrid functional that was fitted to molecules, with a fifth of exact exchange, with spin. DFT starts from a learned potential's guess (PET-MAD or PET-OMat) where that lies near the starting structure, and from the starting structure too where the guess goes far. A few collinear magnetic orders are tried wherever a moment survives, and the relaxation keeps the starting symmetry unless such an order lowers it. All this is at 0 K, for perfectly ordered crystals, without zero-point energy, spin–orbit coupling, a Hubbard U or long-range dispersion forces. Here r²SCAN relaxes each crystal first and searches its magnetic orders. B3LYP then relaxes it again on a coarser k-mesh, and its energy is corrected to the usual mesh by the change that r²SCAN shows between the two. In HSE06, where we tested it, that leaves an error of about 2 meV per atom in an insulator, and up to 20 in a metal. Where both functionals give a crystal no moments and a gap of over 0.15 eV, and r²SCAN shows that the coarser mesh displaces its structure, that is corrected in the same way."}, "values": {"volume_Å3_per_atom": 27.74, "density_g_per_cm3": 3.08, "formation_energy_eV_per_atom": -1.8, "band_gap_eV": 5.57, "least_direct_gap_eV": 5.57, "magnetic_order": "none"}, "structure": {"cell": {"a": 6.054}, "sites": [["Na", "4a", 0, 0, 0], ["Br", "4b", 0.5, 0.5, 0.5]], "relaxed_in": "B3LYP", "starting_structure": "a measured one from the Crystallography Open Database", "before_relaxation": {"space_group": "Fm-3m", "cell": {"a": 5.974}, "sites": [["Na", "4a", 0, 0, 0], ["Br", "4b", 0.5, 0.5, 0.5]]}}, "measured": ["Measured at 305 K: a = 5.974 Å (Deshpande, Acta Crystallographica, 1961; COD 9007464). The relaxed volume is 4.1% larger."], "notes_on_the_results": {"notes": ["Relaxed NaBr: space group Fm-3m, 2 atoms in the primitive cell, 27.74 Å³ per atom, 3.08 g/cm³", "Neighbours: Na has 6 Br at 3.03 Å [NaBr₆ octahedron]. Br has 6 Na at 3.03 Å.", "Formation energy: −1.800 eV per atom, from bcc Na (space group Im-3m) and solid Br₂ (space group Cmce).", "Magnetism: no moments.", "r²SCAN had relaxed the crystal to 26.33 Å³ per atom.", "Band gap (B3LYP): 5.57 eV, direct, at Γ. On this structure r²SCAN's gap is 4.81 eV, and direct."]}, "run_times": {"this_calculation": ["r²SCAN single point, 4 runs (2 atoms): from 1 s (9×9×9 k-mesh) to 3 s (6×6×6 k-mesh, spin-polarised) on 4 vCPUs, summing to 6 s.", "r²SCAN relaxation (2 atoms, 6×6×6 k-mesh, 2 steps): 2 s on 4 vCPUs (Intel Xeon 6975P-C).", "B3LYP relaxation (2 atoms, 4×4×4 k-mesh, 4 steps): 4 s on 16 vCPUs (Intel Xeon).", "r²SCAN single point with band energies, 2 runs (2 atoms, 6×6×6 k-mesh): 1 s (bands at 45 k-points) and 1 s (bands at 2 k-points) on 4 vCPUs.", "B3LYP single point with band energies (2 atoms, 5×5×5 k-mesh, bands at 1 k-point): 3 s on 16 vCPUs (Intel Xeon).", "Together these used 2.5 vCPU-minutes."]}}